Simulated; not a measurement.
{"formula": "La12Ni6Sn", "space_group": "Im-3", "property": "Mössbauer parameters", "of": {"nucleus": "119Sn"}, "method": {"name": "r²SCAN", "program": "dft", "known_error": "In our tests its isomer shifts missed 27 measured ones by 0.12 mm/s on average, and its splittings were typically a quarter off, and too large for tin(II)."}, "notes": ["The parameters are for atoms at rest. Velocities are for the γ ray of 23.87 keV.", "The isomer shift is against CaSnO₃ or SnO₂, from the density at the nucleus by a straight line that is fitted to the measured shifts of 27 sites. How well it ranks similar crystals hasn't been tested.", "The values leave out spin–orbit coupling."], "values": {"sites": {"Sn": {"isomer_shift_mm_per_s": 1.85, "quadrupole_splitting_mm_per_s": 0}}}, "structure": {"cell": {"a": 10.232}, "sites": [["La", "24g", 0, 0.1811, 0.3121], ["Ni", "12e", 0.1249, 0, 0.5], ["Sn", "2a", 0, 0, 0]], "relaxed_in": "r²SCAN", "starting_structure": "a calculated one from the Alexandria database"}, "ground_state": {"method": "r²SCAN", "program": "dft", "energy_above_hull_meV_per_atom": 0, "magnetic_order": "none"}, "notes_on_the_results": {"notes": ["By Löwdin's projections, Sn's valence shell holds 1.46 s and 3.14 p electrons. These counts move charge from anions to cations, so they compare only between sites with like neighbours, and to about 0.03 electron. In a few test crystals an s electron was worth about +3.6 mm/s of shift, and a p electron −0.4."]}, "run_times": {"this_property": ["r²SCAN single point with electric field gradients, 2 runs (19 atoms): 15 s (6×6×6 k-mesh) and 18 s (7×7×7 k-mesh) on 16 vCPUs (AMD EPYC).", "r²SCAN single point (19 atoms, 6×6×6 k-mesh): 24 s on 16 vCPUs (AMD EPYC).", "Together these used 15 vCPU-minutes."]}}